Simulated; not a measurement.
{"formula": "Ca4Sb2O", "space_group": "I4/mmm", "property": "quasiparticle band gap", "method": {"name": "G₀W₀ from r²SCAN, without phonons or spin–orbit coupling, but for the values that name the coupling", "program": "dft", "known_error": "In our tests on 25 oxides such as SnO₂, CaO and LaAlO₃, G₀W₀ from r²SCAN missed 12 measured band gaps by 0.4 eV on average, either way, and lay 0.3 above 13 edges of absorption."}, "notes": ["For the gap with spin–orbit coupling, each band edge is moved as the coupling moves it in r²SCAN.", "The DFT code gives the quasiparticle levels, and our own scripts extrapolate them in plane waves and k-points and interpolate them onto a denser mesh of k-points.", "Coordinates of k are in the reciprocal axes of the conventional cell."], "structure": {"cell": {"a": 4.668, "c": 16.212}, "sites": [["Ca", "4c", 0, 0.5, 0], ["Ca", "4e", 0, 0, 0.1651], ["Sb", "4e", 0, 0, 0.3607], ["O", "2a", 0, 0, 0]], "relaxed_in": "r²SCAN+rVV10", "starting_structure": "a measured one from the Crystallography Open Database"}, "values": {"band_gap_eV": 2.13, "gap_type": "indirect", "valence_top_at": "Γ", "conduction_bottom_at": "zone-boundary point k = (0, 0, 1)", "least_direct_gap_eV": 2.37, "least_direct_gap_at": "near k = (0, 0, 0.5)", "numerical_error_eV": 0.06, "quasiparticle_weight_at_valence_top": 0.77, "quasiparticle_weight_at_conduction_bottom": 0.78, "gap_between_the_same_states_in_r²SCAN_eV": 1.25, "gap_between_the_same_states_with_bare_exchange_eV": 6.6, "band_gap_with_spin_orbit_eV": 1.96, "least_direct_gap_with_spin_orbit_eV": 2.2}, "ground_state": {"method": "r²SCAN+rVV10", "program": "dft", "energy_above_hull_meV_per_atom": 0, "band_gap_eV": 1.23, "band_gap_with_spin_orbit_eV": 1.05, "magnetic_order": "none"}, "notes_on_the_results": {"notes": ["G₀W₀ starts from r²SCAN without rVV10, whose gap on this structure is 1.25 eV.", "On 72 k-points, with the screening and the empty bands cut off at 100 eV, G₀W₀'s gap is an unconverged 2.07 eV. Extrapolating the mesh, from 32 and 72 points, changes that by +0.02 eV. Extrapolating the basis, by runs with harder PAW files and cutoffs of up to 260 eV on a coarser mesh, and by a remainder that is fitted to higher cutoffs in small cells, changes it by +0.04 eV. The numerical error is about ±0.06 eV, mostly from the basis."]}, "run_times": {"this_property": ["G₀W₀@r²SCAN quasiparticle energies with their ground state, 4 runs (7 atoms): from 9 s (2×2×2 k-mesh, 439 bands, 100 eV screening cutoff) to 30 s (2×2×2 k-mesh, 894 bands, 165 eV screening cutoff) on 4 vCPUs (AMD EPYC), summing to 78 s.", "G₀W₀@r²SCAN quasiparticle energies with their ground state, 2 runs (7 atoms): 12 s (72 k-points, 439 bands, 100 eV screening cutoff) and 24 s (2×2×2 k-mesh, 1,725 bands, 260 eV screening cutoff) on 16 vCPUs.", "r²SCAN+rVV10 single point with band energies (7 atoms, 75 k-points, bands at 14 k-points): 5 s on 4 vCPUs (Intel Xeon 6975P-C).", "r²SCAN single point, 2 runs (7 atoms): 6 s (75 k-points) and 7 s (243 k-points) on 4 vCPUs (Intel Xeon Platinum 8488C).", "r²SCAN single point with band energies, 5 runs (7 atoms, 75 k-points): from 4 s (bands at 5 k-points) to 8 s (bands at 55 k-points) on 4 vCPUs, summing to 29 s.", "r²SCAN+SOC single point with band energies (7 atoms, 75 k-points, with a search for the band edges over many further k-points): 3 s on one H100 GPU.", "r²SCAN+rVV10 single point with band energies (7 atoms, 75 k-points, bands at 1 k-point): 7 s on 4 vCPUs (AMD EPYC).", "Together these used 18 vCPU-minutes and 3 s of an H100."]}}